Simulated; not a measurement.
{"formula": "BaRuO3", "space_group": "R-3m", "property": "altermagnetism and spin splitting", "method": {"name": "r²SCAN", "program": "dft", "known_error": "Its classing of a given order agreed with a second analysis for all 137 antiferromagnets in our tests, so it is as sure as the calculated order and structure."}, "notes": ["The remaining notes are on the crystal's structure and ground state.", "A real form can lie above another if it is made at high pressure or temperature. DFT can also misrank two forms, as r²SCAN puts rutile above anatase, and hcp Co above bcc.", "r²SCAN can choose the wrong magnetic order, or give one to a crystal that really has none."], "caution": "The crystal's structure or ground state is in some doubt; see the notes after the results.", "values": {"is_altermagnet": false, "largest_spin_moment_within_a_sphere_μB": 0.98}, "structure": {"cell": {"a": 5.755, "c": 21.702}, "sites": [["Ba", "3a", 0, 0, 0], ["Ba", "6c", 0, 0, 0.2191], ["Ru", "3b", 0, 0, 0.5], ["Ru", "6c", 0, 0, 0.3837], ["O", "9e", 0.5, 0, 0], ["O", "18h", 0.1554, 0.8446, 0.5598]], "relaxed_in": "r²SCAN", "starting_structure": "a calculated one from the Materials Project"}, "ground_state": {"method": "r²SCAN", "program": "dft", "energy_above_hull_meV_per_atom": 6, "magnetic_order": "antiferromagnetic"}, "notes_on_the_results": {"notes": ["In the calculated order, spins are opposed in all of the Ru2–Ru2 pairs at 3.98 Å and in all at 5.05 Å. An element's sites are numbered as they come in the structure. The real crystal's pattern can be another.", "It isn't an altermagnet, since an inversion takes one spin's atoms to the other's, which makes the two spins' bands the same at every k-point. None of the orders that were searched is one.", "The remaining notes are on the crystal's structure and ground state.", "The crystal lies 6 meV per atom above another structure of this formula, one from the Materials Project in space group P6_3/mmc.", "Without a U, the gap in r²SCAN of a compound with moments on an open d shell can be several times too narrow.", "The ground state leaves out spin–orbit coupling, which is strong on Ru, and can change or remove the moments, and with them the order and any gap."]}}